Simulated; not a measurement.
{"formula": "RbCrUO6(NO3)", "space_group": "P2_1/c", "property": "refractive index and optical absorption", "method": {"name": "r²SCAN by independent particles, moved to HSE06's gap, without excitons, local fields, phonons or spin–orbit coupling", "program": "dft", "known_error": "In our tests on 54 crystals with direct gaps over 1.2 eV, it missed the refractive index measured below the gap by 3% on average, while Abbe numbers were about a quarter too high, and absorption near the edge was often only half the measured."}, "notes": ["With an empty 5f shell, the real absorption can begin far under HSE06's gap. UO₃'s begins about 1 eV under it (Wei et al., Chem. Sci. 16, 6744, 2025), and uranyl salts absorb from 2.5 eV (Skrodzki et al., Sci. Rep. 8, 11629, 2018), though our HSE06 gives UO₂F₂ a gap of 5.0 eV. If p, d or f levels of uranium form a band edge, spin–orbit coupling mixes them, which can brighten a weak or forbidden transition, though not one that parity forbids. r²SCAN misplaces the f levels of uranium, so the transitions from or to them are unreliable.", "The onsets share the error of HSE06's gap.", "Coordinates of k are in the reciprocal axes of the conventional cell.", "The remaining notes are on the crystal's structure and ground state.", "Where empty 5f levels set the gap, that in r²SCAN can be far narrower than a hybrid functional's, and we haven't tested it against measurement.", "With spin–orbit coupling a gap in r²SCAN is usually too narrow, so it needn't be nearer the real one than the gap without."], "caution": "Some of these results are doubtful; see the notes after them.", "values": {"refractive_index_at_long_wavelengths": 1.82, "electronic_permittivity": 3.33, "refractive_index_at_589_nm": 1.88, "refractive_index_at_589_nm_by_polarisation": {"at 19° from a": 1.86, "along b": 1.88, "at 13° from c": 1.9}, "birefringence_at_long_wavelengths": 0.03, "birefringence_at_589_nm": 0.047, "abbe_number": 19, "onset_of_direct_absorption_at_1_per_μm_eV": 4.0, "onset_above_band_gap_eV": 0.06, "onset_of_direct_absorption_at_10_per_μm_eV": 4.1, "direct_absorption_at_589_nm_per_μm": 0, "efficiency_of_an_ideal_solar_cell_0.5_μm_thick_by_direct_absorption_percent": 0.0}, "structure": {"cell": {"a": 10.018, "b": 7.366, "c": 14.31, "beta": 122.61}, "sites": [["Rb", "4e", 0.1747, 0.0657, 0.1812], ["Cr", "4e", 0.3652, 0.5719, 0.3173], ["U", "4e", 0.326, 0.7031, 0.047], ["N", "4e", 0.1354, 0.1275, 0.4404], ["O", "4e", 0.053, 0.2412, 0.8948], ["O", "4e", 0.1443, 0.6729, 0.4857], ["O", "4e", 0.1799, 0.0209, 0.3921], ["O", "4e", 0.1844, 0.0856, 0.5405], ["O", "4e", 0.2325, 0.0783, 0.7776], ["O", "4e", 0.33, 0.6954, 0.2089], ["O", "4e", 0.3634, 0.7059, 0.4093], ["O", "4e", 0.459, 0.5284, 0.6265], ["O", "4e", 0.4934, 0.0787, 0.3871]], "relaxed_in": "r²SCAN", "starting_structure": "a calculated one from the Materials Project"}, "ground_state": {"method": "r²SCAN", "program": "dft", "energy_above_hull_meV_per_atom": 0, "magnetic_order": "none"}, "notes_on_the_results": {"notes": ["Every transition is moved up by 1.45 eV, which makes the least direct gap 3.98 eV, as in HSE06. The band gap in HSE06 is 3.94 eV, and without phonons nothing is absorbed between the two.", "The transition across r²SCAN's least direct gap, at a point near k = (0, 0.21, 0), is forbidden or nearly so: its Kane energy 2|p|²/m is under 0.01 eV. The first transition at that point whose mean Kane energy is 1 eV or more lies 2.88 eV higher.", "The polarisations' onsets lie close together: their spread, from where one reaches 1 per μm to where all do, is 0.07 eV.", "Up to 11 eV, the mean ε₂, smoothed by 0.1 eV, has peaks of 3.4 at 4.7 eV, 4.5 at 7.2 eV, 2.6 at 8.6 eV and 1.8 at 10.1 eV.", "Spin–orbit coupling, which is left out, narrows the least direct gap by 0.14 eV, and may move the onsets by as much.", "A uranyl group also absorbs light from about 2.5 eV (Skrodzki et al., 2018, Sci. Rep. 8, 11629), by an excitation within the group, which a band gap leaves out.", "The remaining notes are on the crystal's structure and ground state.", "The ground state's band edges weren't searched for again with spin–orbit coupling, so its gap with that may be too wide."]}, "run_times": {"this_property": ["HSE06 single point with band energies (52 atoms, 12 k-points, bands at 8 k-points): 10 min on 32 vCPUs (AMD EPYC).", "r²SCAN single point with independent-particle optics (52 atoms, 24 k-points, 12-point k-mesh for the optics, 438 bands, k·p interpolation between the k-points): 72 s on 16 vCPUs (AMD EPYC).", "r²SCAN single point with independent-particle optics (52 atoms, 24 k-points, 1 k-point for the optics, 155 empty bands): 79 s on 16 vCPUs (AMD EPYC).", "Together these used 6.2 vCPU-hours."]}}